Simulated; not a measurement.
{"formula": "C20H20AsF6O4S8", "space_group": "P-1", "property": "electric field gradients and quadrupole couplings", "method": {"name": "r²SCAN+rVV10", "program": "dft", "known_error": "In our tests on 74 crystals, 83 quadrupole couplings of various elements lay typically 10% from the measured ones, and within 25% four times in five, though small ones can be far off."}, "notes": ["The gradients are for atoms at rest. Vzz is the tensor's principal value of largest size. A coupling is the size of eQVzz/h, for the isotope's tabulated quadrupole moment Q (Stone, IAEA, INDC(NDS)-0833, 2021). A site's number counts its element's sites in the structure's order.", "Our tests had no ²H. Where water or a CH₃, NH₃ or NH₄ group turns, a measured coupling is an average, and can be far smaller."], "caution": "Some of these results are doubtful; see the notes after them.", "structure": {"cell": {"a": 6.872, "b": 7.514, "c": 14.005, "alpha": 98.44, "beta": 92, "gamma": 114.6}, "sites": [["C", "2i", 0.0975, 0.135, 0.6985], ["C", "2i", 0.1764, 0.3114, 0.6494], ["C", "2i", 0.2399, 0.6538, 0.0871], ["C", "2i", 0.2519, 0.5038, 0.5057], ["C", "2i", 0.2604, 0.5598, 0.2344], ["C", "2i", 0.2676, 0.5052, 0.6911], ["C", "2i", 0.2689, 0.5571, 0.416], ["C", "2i", 0.3151, 0.591, 0.7967], ["C", "2i", 0.3478, 0.7539, 0.2777], ["C", "2i", 0.4344, 0.843, 0.1294], ["H", "2i", 0.0745, 0.9567, 0.3228], ["H", "2i", 0.0923, 0.6748, 0.0921], ["H", "2i", 0.1196, 0.1784, 0.7772], ["H", "2i", 0.181, 0.041, 0.6784], ["H", "2i", 0.2223, 0.6761, 0.8177], ["H", "2i", 0.2534, 0.6029, 0.0119], ["H", "2i", 0.2762, 0.4736, 0.84], ["H", "2i", 0.4189, 0.1794, 0.8734], ["H", "2i", 0.4465, 0.9629, 0.0917], ["H", "2i", 0.4858, 0.6918, 0.815], ["As", "1a", 0, 0, 0], ["O", "2i", 0.2245, 0.4954, 0.1381], ["O", "2i", 0.4158, 0.9086, 0.2299], ["S", "2i", 0.1432, 0.2585, 0.5223], ["S", "2i", 0.1848, 0.382, 0.3091], ["S", "2i", 0.3397, 0.6777, 0.6123], ["S", "2i", 0.3786, 0.8061, 0.4035], ["F", "2i", 0.1536, 0.0734, 0.112], ["F", "2i", 0.1615, 0.8884, 0.9534], ["F", "2i", 0.1693, 0.2211, 0.9637]], "relaxed_in": "r²SCAN+rVV10", "starting_structure": "a measured one from the Crystallography Open Database"}, "values": {"sites": {"C1": {"Vzz_1e21_V_per_m2": 1.29, "asymmetry": 0.25}, "C2": {"Vzz_1e21_V_per_m2": -2.03, "asymmetry": 0.61}, "C3": {"Vzz_1e21_V_per_m2": 4.73, "asymmetry": 0.18}, "C4": {"Vzz_1e21_V_per_m2": 1.92, "asymmetry": 0.03}, "C5": {"Vzz_1e21_V_per_m2": 2.11, "asymmetry": 0.42}, "C6": {"Vzz_1e21_V_per_m2": -2.07, "asymmetry": 0.57}, "C7": {"Vzz_1e21_V_per_m2": 2.39, "asymmetry": 0.35}, "C8": {"Vzz_1e21_V_per_m2": 1.38, "asymmetry": 0.06}, "C9": {"Vzz_1e21_V_per_m2": 2.29, "asymmetry": 0.47}, "C10": {"Vzz_1e21_V_per_m2": 4.96, "asymmetry": 0.23}, "H1": {"Vzz_1e21_V_per_m2": 2.73, "asymmetry": 0.03, "isotope": "2H", "quadrupole_coupling_size_MHz": 0.189, "highest_NQR_line_MHz": 0.143}, "H2": {"Vzz_1e21_V_per_m2": 2.65, "asymmetry": 0.07, "isotope": "2H", "quadrupole_coupling_size_MHz": 0.183, "highest_NQR_line_MHz": 0.141}, "H3": {"Vzz_1e21_V_per_m2": 2.8, "asymmetry": 0.04, "isotope": "2H", "quadrupole_coupling_size_MHz": 0.194, "highest_NQR_line_MHz": 0.147}, "H4": {"Vzz_1e21_V_per_m2": 2.72, "asymmetry": 0.03, "isotope": "2H", "quadrupole_coupling_size_MHz": 0.188, "highest_NQR_line_MHz": 0.142}, "H5": {"Vzz_1e21_V_per_m2": 2.7, "asymmetry": 0.03, "isotope": "2H", "quadrupole_coupling_size_MHz": 0.186, "highest_NQR_line_MHz": 0.141}, "H6": {"Vzz_1e21_V_per_m2": 2.77, "asymmetry": 0.06, "isotope": "2H", "quadrupole_coupling_size_MHz": 0.192, "highest_NQR_line_MHz": 0.147}, "H7": {"Vzz_1e21_V_per_m2": 2.81, "asymmetry": 0.05, "isotope": "2H", "quadrupole_coupling_size_MHz": 0.194, "highest_NQR_line_MHz": 0.148}, "H8": {"Vzz_1e21_V_per_m2": 2.66, "asymmetry": 0.08, "isotope": "2H", "quadrupole_coupling_size_MHz": 0.184, "highest_NQR_line_MHz": 0.141}, "H9": {"Vzz_1e21_V_per_m2": 2.77, "asymmetry": 0.09, "isotope": "2H", "quadrupole_coupling_size_MHz": 0.191, "highest_NQR_line_MHz": 0.148}, "H10": {"Vzz_1e21_V_per_m2": 2.69, "asymmetry": 0.04, "isotope": "2H", "quadrupole_coupling_size_MHz": 0.186, "highest_NQR_line_MHz": 0.141}, "As": {"Vzz_1e21_V_per_m2": 0.97, "asymmetry": 0.58, "Vzz_axis": "towards a neighbouring F", "isotope": "75As", "quadrupole_coupling_size_MHz": 7.26, "highest_NQR_line_MHz": 3.83}, "O1": {"Vzz_1e21_V_per_m2": 17.3, "asymmetry": 0.88, "isotope": "17O", "quadrupole_coupling_size_MHz": 10.7, "highest_NQR_line_MHz": 2.89}, "O2": {"Vzz_1e21_V_per_m2": 17.1, "asymmetry": 0.95, "isotope": "17O", "quadrupole_coupling_size_MHz": 10.6, "highest_NQR_line_MHz": 2.83}, "S1": {"Vzz_1e21_V_per_m2": 19.3, "asymmetry": 0.95, "isotope": "33S", "quadrupole_coupling_size_MHz": 32.4, "highest_NQR_line_MHz": 18.5}, "S2": {"Vzz_1e21_V_per_m2": -20.5, "asymmetry": 0.9, "isotope": "33S", "quadrupole_coupling_size_MHz": 34.4, "highest_NQR_line_MHz": 19.4}, "S3": {"Vzz_1e21_V_per_m2": 19.2, "asymmetry": 0.94, "isotope": "33S", "quadrupole_coupling_size_MHz": 32.3, "highest_NQR_line_MHz": 18.3}, "S4": {"Vzz_1e21_V_per_m2": -20.0, "asymmetry": 0.92, "isotope": "33S", "quadrupole_coupling_size_MHz": 33.5, "highest_NQR_line_MHz": 18.9}, "F1": {"Vzz_1e21_V_per_m2": 19.7, "asymmetry": 0.02}, "F2": {"Vzz_1e21_V_per_m2": 19.6, "asymmetry": 0.03}, "F3": {"Vzz_1e21_V_per_m2": 19.4, "asymmetry": 0.03}}}, "ground_state": {"method": "r²SCAN+rVV10", "program": "dft", "energy_above_hull_meV_per_atom": 249, "magnetic_order": "none"}, "notes_on_the_results": {"notes": ["By Löwdin's projections, As's p orbital along the axis of Vzz holds 0.56 electrons, and the two across it 0.56 each on average. These counts move charge from anions to cations, so they compare only between sites with like neighbours, and to about 0.03 electron. In our tests an imbalance of under 0.2 electron followed the gradient poorly.", "At C1, C2, C3, C4, C5, C6, C7, C8, C9, C10, H1, H2, H3, H4, H5, H6, H7, H8, H9, H10, O1, O2, S1, S2, S3, S4, F1, F2 and F3, a coarser mesh of k-points may change the gradient by up to a quarter, or by 0.04 × 10²¹ V/m² where it is small.", "Where the asymmetry is near 1, Vzz's sign and axis say little.", "The remaining notes are on the crystal's structure and ground state.", "The ground state's Fermi level lies about 2.0 eV above a gap of about 0.7 eV, with 7 electrons between them for every 59 atoms, and about 0.2 eV below a gap of about 1.1 eV, with 1 hole between them for every 59 atoms."]}, "run_times": {"this_property": ["r²SCAN+rVV10 single point with electric field gradients, 2 runs (59 atoms): 41 s (96 k-points) and 55 s (192 k-points) on 16 vCPUs (AMD EPYC).", "r²SCAN+rVV10 single point (59 atoms, 168 k-points): 3.0 min on 16 vCPUs (Intel Xeon).", "Together these used 73 vCPU-minutes."]}}